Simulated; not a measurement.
{"formula": "Sc4Mg3Zr", "space_group": "P4/mmm", "property": "magnetic ground state among collinear orders", "method": {"name": "r²SCAN", "program": "dft", "known_error": "On metals with no moment on V to Ni or in an f shell in our tests, it told rightly whether a magnet has a net moment or is an antiferromagnet in 4 of 7, gave moments to 7 of 18 that have no magnetic order, and made weak magnets' moments several times too large. Its competing phases and elements may have used any of our builds. Put on one zero, their energies agreed within 0.13 meV per atom in nine of ten, but about one magnetic run in fifty ended in another state."}, "values": {"magnetic_order": "none", "kind_of_order_is_decided_in_this_method": true, "net_moment_μB_per_formula_unit": 0.0}, "structure": {"cell": {"a": 3.276, "c": 17.61}, "sites": [["Sc", "2g", 0, 0, 0.1246], ["Sc", "2g", 0, 0, 0.3763], ["Mg", "1c", 0.5, 0.5, 0], ["Mg", "2h", 0.5, 0.5, 0.2482], ["Zr", "1d", 0.5, 0.5, 0.5]], "relaxed_in": "r²SCAN", "starting_structure": "a calculated one from the Alexandria database"}, "ground_state": {"method": "r²SCAN", "program": "dft", "energy_above_hull_meV_per_atom": 16}, "notes_on_the_results": {"notes": ["No lower state came from starting with parallel or opposed spins. The first, coarse run had moments, which died in the relaxation."]}}